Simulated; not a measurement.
{"material": "LaPt₅ on AlP(110)", "family": "metallic compounds on III–V and II–VI semiconductors", "design": {"semiconductor": "AlP", "face": "(110)", "contact": "LaPt5"}, "name": "LaPt₅ on AlP(110)", "semiconductor": "AlP", "semiconductor_face": "(110)", "contact": "LaPt5", "contact_structure": "relaxed from COD 1523073", "contact_space_group": "P6/mmm", "spin": "none, so any magnetic order is left out", "terminating_element": null, "segregated_element": null, "method": "Periodic cells of alternating semiconductor and contact, each with two interfaces and its own orientation of the contact, which takes the strain. The learned potential PET-MAD chose each cell's endings and arrangement. Our DFT code then relaxed all but the semiconductor's middle in r²SCAN (PAW, 480 eV). A barrier joins r²SCAN's Fermi level to the bulk's HSE06 band edges through the electrostatic potential in that middle, with spin–orbit coupling in the valence edge. It and the interface energy are means of the cell's two interfaces. The interface energy is against the bulk semiconductor and the strained contact, whose strain energy is the learned potential's, at the chemical potentials given, which are in the middle of any range that is left free, and against the pure element for any added atoms. That with no reservoir has each cell at the potentials that favour it least, of those that the two crystals allow. A relaxation has settled once its forces are under 0.12 eV/Å and the next step promises under 0.03 eV, or once they are under 0.35 eV/Å and two steps have gained under 0.03 eV.", "check_against_measurements": {"summary": "This method failed its comparison with measurements on such contacts. Against 47 published barriers of cleanly laid contacts on III–V crystals, nearly all pure metals and two on an antimony-covered face, it was 0.30 eV off (root mean square), and 0.19 eV too low on average. The difference between two contacts on one crystal was 0.22 eV off, which is worse than the 0.17 eV of predicting none, though the difference between two semiconductors under one metal did beat that. These compounds, the ordered alloys and interface energies are unchecked. So these values are this method's, and aren't known to be a real contact's.", "properties": {}}, "notes": ["every interface is clean and at 0 K; the search lets the outer 3 to 4 Å of each crystal mix, which for a reactive metal can take up most or all of the contact, as that may be only 11 Å thick", "the search is short and can miss the lowest arrangement, and the barriers have no image lowering or band bending", "the k-mesh is shifted to leave out the zone's centre, so states at a band's very edge aren't sampled; a negative barrier means that the Fermi level lies in the band, and its size is rough", "VASP supplied the band edges' small steps from the k-mesh to the true extrema, and the spin–orbit shift"], "caution": "Some of these results are doubtful; see the notes after them.", "electron_barrier_eV": 0.85, "hole_barrier_eV": 1.41, "hse06_band_gap_eV": 2.26, "interface_energy_J_per_m2": 0.48, "interface_energy_with_no_reservoir_J_per_m2": 0.71, "values_are": "means over the cells", "cells_without_a_result": 0, "barrier_standard_error_eV": 0.14, "barrier_standard_error_is": "from the difference between a cell's two interfaces", "chemical_potentials_against_the_elements_eV": {"Al": -0.75, "P": -0.75, "La": -2.51, "Pt": -0.5}, "cells": [{"contact_face": "(0001)", "contact_strains_percent": [2.9, 0.8], "area_angstrom2": 105.9, "formula": "Al67La16P65Pt80", "electron_barrier_eV": 0.89, "hole_barrier_eV": 1.37, "interface_energy_J_per_m2": 0.4, "rough_electron_barriers_at_the_semiconductors_upper_and_lower_faces_from_the_field_in_its_middle_eV": [0.62, 1.16], "k_mesh": [6, 2, 1], "largest_force_eV_per_angstrom": 0.048, "relaxation_settled": true, "thickest_mixed_layer_angstrom": 2.3, "contact_atoms": 96, "contact_atoms_over_3.6_angstrom_from_the_semiconductors": 63, "structure_from_the_learned_potential": {"lattice_angstrom": [[0.0, 5.472, 0.0], [-19.346, 0.0, 0.0], [2.4, 0.813, 42.363]], "species": ["La", "La", "La", "La", "Pt", "Pt", "Pt", "Pt", "Pt", "Pt", "Pt", "Pt", "Al", "Al", "Pt", "Al", "Pt", "Al", "Pt", "Pt", "Pt", "Pt", "Pt", "Pt", "Pt", "Al", "Al", "Al", "P", "P", "P", "P", "P", "Pt", "P", "P", "P", "P", "P", "Al", "Al", "Al", "Al", "Al", "Al", "Al", "Al", "Al", "Al", "P", "P", "P", "P", "P", "Al", "P", "Al", "P", "Al", "P", "Al", "P", "Al", "P", "Al", "P", "Al", "P", "Al", "P", "Al", "P", "Al", "P", "Al", "P", "Al", "P", "Al", "P", "Al", "P", "Al", "P", "Al", "P", "Al", "P", "Al", "P", "Al", "P", "Al", "P", "Al", "P", "Al", "P", "Al", "P", "Al", "P", "Al", "P", "Al", "P", "Al", "P", "Al", "P", "Al", "P", "Al", "P", "Al", "P", "Al", "P", "Al", "P", "Al", "P", "Al", "P", "P", "P", "P", "P", "P", "Al", "Al", "Al", "Al", "Al", "P", "Al", "P", "Al", "Al", "Al", "P", "Al", "P", "P", "Pt", "Al", "Al", "Pt", "Al", "Al", "Al", "P", "P", "P", "P", "P", "Pt", "Pt", "Pt", "Pt", "Pt", "Pt", "Pt", "Pt", "La", "La", "La", "La", "Pt", "Pt", "Pt", "Pt", "Pt", "Pt", "Pt", "Pt", "Pt", "Pt", "Pt", "Pt", "La", "La", "La", "La", "Pt", "Pt", "Pt", "Pt", "Pt", "Pt", "Pt", "Pt", "Pt", "Pt", "Pt", "Pt", "Pt", "Pt", "Pt", "Pt", "Pt", "Pt", "Pt", "Pt", "La", "La", "La", "La", "Pt", "Pt", "Pt", "Pt", "Pt", "Pt", "Pt", "Pt", "Pt", "Pt", "Pt", "Pt", "Pt", "Pt", "Pt", "Pt", "Pt", "Pt", "Pt", "Pt"], "cartesian_positions_angstrom": [[-11.431, 4.959, -16.224], [-6.514, 2.086, -15.897], [-16.389, 2.324, -15.818], [-1.772, 4.966, -15.767], [-3.318, 2.223, -15.579], [-0.236, 2.241, -15.557], [-4.99, 4.837, -15.516], [-17.874, 4.987, -15.482], [-8.181, 4.602, -15.492], [-9.824, 2.132, -15.426], [-13.13, 2.187, -15.409], [-14.638, 5.088, -15.404], [-13.305, 3.933, -13.755], [-9.08, 0.478, -13.697], [-10.524, 3.937, -13.528], [-1.794, 2.17, -13.411], [-6.576, 5.579, -13.402], [-14.256, 1.194, -13.378], [-3.88, 0.766, -13.344], [-19.035, 0.797, -13.305], [-11.731, 0.95, -13.228], [-16.381, 5.462, -13.25], [-3.947, 3.493, -13.276], [-18.984, 3.527, -13.261], [-8.144, 2.715, -13.201], [-5.721, 2.082, -12.019], [-17.257, 2.114, -11.955], [-10.192, 2.259, -11.745], [-7.07, 4.139, -11.718], [-11.85, 4.56, -11.727], [-0.673, 4.87, -11.751], [-2.96, 4.855, -11.755], [-15.561, 3.974, -11.669], [-13.499, 2.831, -11.594], [-1.906, 1.72, -9.726], [-13.628, 1.354, -9.714], [-5.719, 1.354, -9.723], [-9.649, 1.299, -9.668], [-17.422, 1.358, -9.69], [-7.622, 5.411, -9.734], [-15.538, 5.395, -9.702], [-3.643, 0.191, -9.57], [-11.672, 5.526, -9.548], [-0.146, 0.217, -9.551], [-13.595, 2.677, -7.754], [-5.756, 2.762, -7.801], [-9.652, 2.725, -7.75], [-17.425, 2.768, -7.772], [-1.917, 2.783, -7.693], [-7.724, 4.095, -7.766], [-11.627, 4.03, -7.739], [-3.845, 4.154, -7.735], [-19.343, 4.159, -7.728], [-15.478, 4.094, -7.727], [-11.612, -0.022, -5.815], [-13.54, 1.348, -5.794], [-7.718, 0.004, -5.817], [-9.67, 1.354, -5.814], [-3.869, 0.022, -5.795], [-5.801, 1.398, -5.833], [0.008, 0.023, -5.79], [-1.932, 1.376, -5.778], [-15.49, 0.003, -5.805], [-17.409, 1.393, -5.817], [-9.673, 2.736, -3.869], [-11.608, 4.104, -3.869], [-5.804, 2.736, -3.869], [-7.738, 4.104, -3.869], [-1.935, 2.736, -3.869], [-3.869, 4.104, -3.869], [-17.412, 2.736, -3.869], [0.0, 4.104, -3.869], [-13.542, 2.736, -3.869], [-15.477, 4.104, -3.869], [-7.738, 0.0, -1.935], [-9.673, 1.368, -1.935], [-3.869, 0.0, -1.935], [-5.804, 1.368, -1.935], [0.0, 0.0, -1.935], [-1.935, 1.368, -1.935], [-15.477, 0.0, -1.935], [-17.412, 1.368, -1.935], [-11.608, 0.0, -1.935], [-13.542, 1.368, -1.935], [-5.804, 2.736, 0.0], [-7.738, 4.104, 0.0], [-1.935, 2.736, 0.0], [-3.869, 4.104, 0.0], [-17.412, 2.736, 0.0], [0.0, 4.104, 0.0], [-13.542, 2.736, 0.0], [-15.477, 4.104, 0.0], [-9.673, 2.736, 0.0], [-11.608, 4.104, 0.0], [-3.869, 0.0, 1.935], [-5.804, 1.368, 1.935], [0.0, 0.0, 1.935], [-1.935, 1.368, 1.935], [-15.477, 0.0, 1.935], [-17.412, 1.368, 1.935], [-11.608, 0.0, 1.935], [-13.542, 1.368, 1.935], [-7.738, 0.0, 1.935], [-9.673, 1.368, 1.935], [-1.935, 2.736, 3.869], [-3.869, 4.104, 3.869], [-17.412, 2.736, 3.869], [0.0, 4.104, 3.869], [-13.542, 2.736, 3.869], [-15.477, 4.104, 3.869], [-9.673, 2.736, 3.869], [-11.608, 4.104, 3.869], [-5.804, 2.736, 3.869], [-7.738, 4.104, 3.869], [0.003, -0.012, 5.816], [-1.927, 1.389, 5.811], [-15.484, -0.027, 5.802], [-17.411, 1.346, 5.805], [-11.599, -0.017, 5.795], [-13.532, 1.321, 5.778], [-7.755, 0.006, 5.8], [-9.68, 1.37, 5.836], [-3.873, 0.043, 5.789], [-5.831, 1.384, 5.796], [-15.451, 3.968, 7.676], [-11.604, 4.03, 7.718], [-3.906, 4.169, 7.74], [-19.298, 4.111, 7.776], [-7.796, 4.15, 7.781], [-5.832, 2.824, 7.668], [-1.946, 2.852, 7.686], [-17.409, 2.665, 7.766], [-9.671, 2.708, 7.789], [-13.525, 2.614, 7.736], [-1.993, 1.423, 9.53], [-15.507, 5.227, 9.621], [-5.842, 1.485, 9.566], [-3.929, 5.541, 9.682], [-11.592, 5.282, 9.675], [-0.03, 5.493, 9.732], [-13.548, 1.19, 9.639], [-7.725, 5.519, 9.726], [-17.316, 1.281, 9.703], [-9.738, 1.449, 9.876], [-13.799, 2.974, 11.143], [-16.018, 1.824, 11.656], [-5.738, 2.517, 11.672], [-0.978, 4.591, 11.766], [-11.772, 1.704, 11.751], [-9.077, 2.922, 11.729], [-1.616, 1.559, 11.804], [-7.251, 4.599, 11.84], [-11.907, 4.324, 11.845], [-15.561, 4.365, 11.895], [-4.184, 4.667, 11.926], [-18.855, 2.93, 12.11], [-5.716, 0.444, 13.231], [-17.052, 3.169, 13.484], [-2.745, 5.645, 13.537], [-10.66, 3.067, 13.508], [-7.382, 2.849, 13.504], [-15.529, 0.412, 13.584], [-12.116, 0.283, 13.628], [-1.11, 2.816, 13.823], [-18.696, 0.271, 14.092], [-9.006, 0.231, 14.123], [-13.834, 3.052, 14.274], [-4.172, 2.949, 14.405], [-6.667, 1.546, 15.769], [-9.039, 2.99, 15.825], [-16.259, 1.7, 15.841], [-6.618, 4.317, 15.815], [-13.85, 0.299, 15.86], [-18.665, 3.014, 15.877], [-11.427, 1.65, 15.87], [-4.234, 0.215, 15.887], [-16.271, 4.42, 15.891], [-1.802, 4.314, 15.953], [-11.43, 4.378, 15.947], [-1.777, 1.521, 15.996], [-18.71, 0.265, 18.19], [-13.872, 3.056, 18.246], [-9.045, 0.235, 18.164], [-4.21, 2.955, 18.287], [-0.915, 2.974, 18.102], [-15.468, 0.335, 18.06], [-10.606, 2.98, 18.08], [-5.86, 0.232, 18.04], [-17.087, 3.027, 18.074], [-12.277, 0.327, 18.082], [-7.416, 2.944, 18.028], [-2.679, 0.196, 18.117], [-16.28, 1.655, 20.259], [-11.458, 4.379, 20.25], [-6.638, 1.587, 20.24], [-1.787, 4.335, 20.269], [-1.778, 1.593, 20.246], [-16.274, 4.397, 20.249], [-11.451, 1.646, 20.28], [-6.63, 4.322, 20.25], [-18.689, 2.996, 20.275], [-13.871, 0.283, 20.264], [-9.027, 2.98, 20.256], [-4.239, 0.224, 20.277], [-18.71, 0.261, 22.387], [-13.868, 3.013, 22.405], [-9.055, 0.252, 22.246], [-4.215, 2.984, 22.389], [-0.981, 2.956, 22.422], [-15.472, 0.284, 22.444], [-10.639, 3.046, 22.453], [-5.84, 0.232, 22.448], [-17.058, 3.034, 22.435], [-12.28, 0.259, 22.457], [-7.426, 2.927, 22.445], [-2.621, 0.258, 22.43], [-16.271, 1.683, 24.625], [-11.5, 4.395, 24.683], [-6.587, 1.576, 24.673], [-1.764, 4.354, 24.585], [-1.755, 1.598, 24.615], [-16.31, 4.434, 24.64], [-11.504, 1.685, 24.616], [-6.599, 4.283, 24.604], [-18.7, 2.995, 24.562], [-13.878, 0.32, 24.672], [-9.047, 2.991, 24.642], [-4.191, 0.217, 24.638]]}, "structure_relaxed_in_r2scan": {"lattice_angstrom": [[0.0, 5.472, 0.0], [-19.346, 0.0, 0.0], [2.369, 0.834, 42.295]], "species": ["La", "La", "La", "La", "Pt", "Pt", "Pt", "Pt", "Pt", "Pt", "Pt", "Pt", "Al", "Al", "Pt", "Al", "Pt", "Al", "Pt", "Pt", "Pt", "Pt", "Pt", "Pt", "Pt", "Al", "Al", "Al", "P", "P", "P", "P", "P", "Pt", "P", "P", "P", "P", "P", "Al", "Al", "Al", "Al", "Al", "Al", "Al", "Al", "Al", "Al", "P", "P", "P", "P", "P", "Al", "P", "Al", "P", "Al", "P", "Al", "P", "Al", "P", "Al", "P", "Al", "P", "Al", "P", "Al", "P", "Al", "P", "Al", "P", "Al", "P", "Al", "P", "Al", "P", "Al", "P", "Al", "P", "Al", "P", "Al", "P", "Al", "P", "Al", "P", "Al", "P", "Al", "P", "Al", "P", "Al", "P", "Al", "P", "Al", "P", "Al", "P", "Al", "P", "Al", "P", "Al", "P", "Al", "P", "Al", "P", "Al", "P", "Al", "P", "Al", "P", "P", "P", "P", "P", "P", "Al", "Al", "Al", "Al", "Al", "P", "Al", "P", "Al", "Al", "Al", "P", "Al", "P", "P", "Pt", "Al", "Al", "Pt", "Al", "Al", "Al", "P", "P", "P", "P", "P", "Pt", "Pt", "Pt", "Pt", "Pt", "Pt", "Pt", "Pt", "La", "La", "La", "La", "Pt", "Pt", "Pt", "Pt", "Pt", "Pt", "Pt", "Pt", "Pt", "Pt", "Pt", "Pt", "La", "La", "La", "La", "Pt", "Pt", "Pt", "Pt", "Pt", "Pt", "Pt", "Pt", "Pt", "Pt", "Pt", "Pt", "Pt", "Pt", "Pt", "Pt", "Pt", "Pt", "Pt", "Pt", "La", "La", "La", "La", "Pt", "Pt", "Pt", "Pt", "Pt", "Pt", "Pt", "Pt", "Pt", "Pt", "Pt", "Pt", "Pt", "Pt", "Pt", "Pt", "Pt", "Pt", "Pt", "Pt"], "cartesian_positions_angstrom": [[-11.369, 4.936, -16.212], [-6.475, 2.036, -15.934], [-16.358, 2.286, -15.916], [-1.74, 4.927, -15.865], [-3.314, 2.17, -15.606], [-0.201, 2.202, -15.575], [-4.927, 4.864, -15.542], [-17.88, 4.993, -15.468], [-8.065, 4.599, -15.533], [-9.814, 2.164, -15.418], [-13.084, 2.09, -15.454], [-14.602, 5.039, -15.411], [-13.319, 3.804, -13.811], [-9.009, 0.438, -13.749], [-10.664, 3.853, -13.386], [-1.787, 2.118, -13.477], [-6.543, 5.395, -13.372], [-14.162, 1.141, -13.387], [-3.887, 0.769, -13.352], [-19.038, 0.774, -13.3], [-11.56, 1.07, -13.27], [-16.35, 5.516, -13.273], [-3.921, 3.482, -13.305], [-19.012, 3.501, -13.258], [-8.124, 2.788, -13.221], [-5.744, 2.024, -12.068], [-17.274, 2.1, -11.982], [-9.946, 2.182, -11.72], [-7.05, 4.071, -11.603], [-11.993, 4.728, -11.776], [-0.697, 4.867, -11.776], [-2.995, 4.848, -11.771], [-15.662, 4.057, -11.627], [-13.615, 2.95, -11.545], [-1.928, 1.702, -9.732], [-13.651, 1.391, -9.696], [-5.742, 1.337, -9.749], [-9.648, 1.262, -9.617], [-17.44, 1.382, -9.706], [-7.631, 5.388, -9.68], [-15.55, 5.434, -9.644], [-3.672, 0.177, -9.572], [-11.705, 5.55, -9.553], [-0.155, 0.217, -9.559], [-13.606, 2.704, -7.743], [-5.763, 2.737, -7.814], [-9.662, 2.73, -7.735], [-17.44, 2.768, -7.774], [-1.927, 2.774, -7.705], [-7.724, 4.072, -7.736], [-11.639, 4.044, -7.748], [-3.859, 4.141, -7.748], [-19.352, 4.159, -7.744], [-15.498, 4.103, -7.702], [-11.616, -0.02, -5.819], [-13.547, 1.354, -5.795], [-7.719, 0.002, -5.813], [-9.676, 1.352, -5.808], [-3.874, 0.014, -5.806], [-5.801, 1.392, -5.832], [0.001, 0.019, -5.798], [-1.937, 1.378, -5.784], [-15.502, 0.015, -5.793], [-17.422, 1.398, -5.819], [-9.673, 2.736, -3.869], [-11.608, 4.104, -3.869], [-5.804, 2.736, -3.869], [-7.738, 4.104, -3.869], [-1.935, 2.736, -3.869], [-3.869, 4.104, -3.869], [-17.412, 2.736, -3.869], [0.0, 4.104, -3.869], [-13.542, 2.736, -3.869], [-15.477, 4.104, -3.869], [-7.738, 0.0, -1.935], [-9.673, 1.368, -1.935], [-3.869, 0.0, -1.935], [-5.804, 1.368, -1.935], [0.0, 0.0, -1.935], [-1.935, 1.368, -1.935], [-15.477, 0.0, -1.935], [-17.412, 1.368, -1.935], [-11.608, 0.0, -1.935], [-13.542, 1.368, -1.935], [-5.804, 2.736, 0.0], [-7.738, 4.104, 0.0], [-1.935, 2.736, 0.0], [-3.869, 4.104, 0.0], [-17.412, 2.736, 0.0], [0.0, 4.104, 0.0], [-13.542, 2.736, 0.0], [-15.477, 4.104, 0.0], [-9.673, 2.736, 0.0], [-11.608, 4.104, 0.0], [-3.869, 0.0, 1.935], [-5.804, 1.368, 1.935], [0.0, 0.0, 1.935], [-1.935, 1.368, 1.935], [-15.477, 0.0, 1.935], [-17.412, 1.368, 1.935], [-11.608, 0.0, 1.935], [-13.542, 1.368, 1.935], [-7.738, 0.0, 1.935], [-9.673, 1.368, 1.935], [-1.935, 2.736, 3.869], [-3.869, 4.104, 3.869], [-17.412, 2.736, 3.869], [0.0, 4.104, 3.869], [-13.542, 2.736, 3.869], [-15.477, 4.104, 3.869], [-9.673, 2.736, 3.869], [-11.608, 4.104, 3.869], [-5.804, 2.736, 3.869], [-7.738, 4.104, 3.869], [0.01, -0.012, 5.828], [-1.924, 1.392, 5.809], [-15.48, -0.027, 5.811], [-17.408, 1.352, 5.811], [-11.597, -0.02, 5.805], [-13.53, 1.324, 5.784], [-7.753, 0.006, 5.806], [-9.678, 1.371, 5.838], [-3.876, 0.047, 5.796], [-5.831, 1.394, 5.804], [-15.432, 3.964, 7.678], [-11.597, 4.029, 7.73], [-3.906, 4.183, 7.749], [-19.294, 4.123, 7.801], [-7.786, 4.16, 7.794], [-5.826, 2.827, 7.69], [-1.945, 2.866, 7.674], [-17.399, 2.667, 7.782], [-9.66, 2.712, 7.793], [-13.511, 2.609, 7.754], [-2.004, 1.44, 9.505], [-15.49, 5.224, 9.619], [-5.846, 1.488, 9.597], [-3.93, 5.561, 9.688], [-11.573, 5.278, 9.693], [-0.035, 5.51, 9.766], [-13.531, 1.182, 9.661], [-7.727, 5.52, 9.747], [-17.291, 1.269, 9.698], [-9.724, 1.467, 9.879], [-13.802, 2.997, 11.159], [-16.03, 1.849, 11.664], [-5.759, 2.544, 11.699], [-0.923, 4.625, 11.839], [-11.795, 1.704, 11.751], [-9.109, 2.961, 11.729], [-1.583, 1.575, 11.768], [-7.221, 4.579, 11.844], [-11.839, 4.301, 11.861], [-15.613, 4.346, 11.878], [-4.184, 4.742, 11.955], [-18.835, 2.904, 12.078], [-5.726, 0.485, 13.296], [-17.091, 3.118, 13.547], [-2.747, 5.709, 13.526], [-10.658, 3.029, 13.537], [-7.397, 2.864, 13.539], [-15.595, 0.382, 13.572], [-12.068, 0.27, 13.628], [-1.065, 2.783, 13.818], [-18.721, 0.246, 14.19], [-8.986, 0.2, 14.184], [-13.856, 3.045, 14.277], [-4.164, 3.011, 14.441], [-6.675, 1.55, 15.798], [-9.051, 2.947, 15.842], [-16.219, 1.675, 15.859], [-6.618, 4.318, 15.845], [-13.856, 0.266, 15.845], [-18.664, 2.97, 15.903], [-11.465, 1.636, 15.887], [-4.23, 0.275, 15.877], [-16.266, 4.397, 15.895], [-1.788, 4.332, 15.935], [-11.443, 4.36, 15.947], [-1.785, 1.547, 16.003], [-18.726, 0.26, 18.241], [-13.872, 3.036, 18.238], [-9.045, 0.227, 18.175], [-4.207, 2.96, 18.308], [-0.935, 2.979, 18.083], [-15.477, 0.311, 18.049], [-10.617, 2.98, 18.076], [-5.852, 0.264, 18.034], [-17.084, 3.012, 18.064], [-12.262, 0.306, 18.073], [-7.437, 2.939, 18.031], [-2.715, 0.2, 18.095], [-16.271, 1.652, 20.236], [-11.462, 4.371, 20.226], [-6.641, 1.592, 20.234], [-1.791, 4.341, 20.22], [-1.792, 1.598, 20.216], [-16.28, 4.393, 20.219], [-11.462, 1.636, 20.268], [-6.632, 4.328, 20.213], [-18.69, 2.998, 20.229], [-13.878, 0.277, 20.224], [-9.037, 2.963, 20.23], [-4.244, 0.232, 20.255], [-18.707, 0.264, 22.368], [-13.87, 2.993, 22.353], [-9.064, 0.257, 22.23], [-4.203, 2.962, 22.36], [-0.968, 2.971, 22.351], [-15.479, 0.268, 22.397], [-10.642, 3.038, 22.397], [-5.836, 0.224, 22.403], [-17.051, 3.027, 22.377], [-12.307, 0.238, 22.406], [-7.444, 2.95, 22.393], [-2.621, 0.235, 22.369], [-16.262, 1.68, 24.549], [-11.48, 4.376, 24.609], [-6.599, 1.576, 24.599], [-1.78, 4.338, 24.517], [-1.766, 1.602, 24.503], [-16.296, 4.418, 24.585], [-11.47, 1.65, 24.518], [-6.598, 4.278, 24.546], [-18.701, 3.014, 24.472], [-13.874, 0.31, 24.63], [-9.036, 2.999, 24.577], [-4.187, 0.211, 24.547]]}}, {"contact_face": "(20-21)", "contact_strains_percent": [0.8, -2.9], "area_angstrom2": 105.9, "formula": "Al65La14P64Pt62", "electron_barrier_eV": 0.81, "hole_barrier_eV": 1.45, "interface_energy_J_per_m2": 0.55, "k_mesh": [6, 2, 1], "largest_force_eV_per_angstrom": 0.082, "relaxation_settled": true, "thickest_mixed_layer_angstrom": 2.7, "contact_atoms": 76, "contact_atoms_over_3.6_angstrom_from_the_semiconductors": 42, "structure_from_the_learned_potential": {"lattice_angstrom": [[0.0, 5.472, 0.0], [-19.346, 0.0, 0.0], [9.433, -0.313, 38.02]], "species": ["Pt", "Pt", "Pt", "Pt", "Pt", "Pt", "Pt", "Pt", "La", "La", "Pt", "Pt", "Pt", "Pt", "Pt", "Al", "Pt", "Pt", "Pt", "La", "Al", "La", "P", "Pt", "Al", "Al", "P", "Al", "P", "P", "Pt", "P", "Al", "Pt", "P", "P", "P", "P", "Al", "Al", "Al", "Al", "P", "Al", "Al", "Al", "Al", "Al", "Al", "P", "P", "P", "P", "P", "Al", "P", "Al", "P", "Al", "P", "Al", "P", "Al", "P", "Al", "P", "Al", "P", "Al", "P", "Al", "P", "Al", "P", "Al", "P", "Al", "P", "Al", "P", "Al", "P", "Al", "P", "Al", "P", "Al", "P", "Al", "P", "Al", "P", "Al", "P", "Al", "P", "Al", "P", "Al", "P", "Al", "P", "Al", "P", "Al", "P", "Al", "P", "Al", "P", "Al", "P", "Al", "P", "Al", "P", "Al", "P", "Al", "P", "Al", "P", "Al", "P", "P", "P", "P", "P", "Al", "Al", "P", "Al", "Al", "Al", "Al", "Al", "P", "Al", "Al", "Al", "P", "P", "P", "P", "Pt", "Al", "Pt", "P", "P", "Al", "Al", "P", "P", "Al", "La", "La", "Pt", "Pt", "Pt", "Pt", "Pt", "Pt", "Pt", "Pt", "Pt", "La", "La", "Pt", "Pt", "Pt", "Pt", "Pt", "Pt", "Pt", "Pt", "Pt", "Pt", "La", "La", "Pt", "Pt", "Pt", "Pt", "Pt", "Pt", "Pt", "Pt", "Pt", "Pt", "La", "La", "Pt", "Pt", "Pt", "Pt", "Pt", "Pt", "Pt", "Pt", "Pt", "Pt", "La", "La", "Pt", "Pt"], "cartesian_positions_angstrom": [[-14.684, 1.644, -16.115], [-5.028, 4.399, -15.963], [-0.085, 2.793, -16.05], [-4.993, 1.686, -15.989], [-14.718, 4.45, -16.029], [-9.932, 5.593, -15.899], [-7.338, 0.422, -15.729], [-16.869, 2.984, -15.437], [-2.058, 0.288, -15.303], [-11.597, 3.092, -15.193], [-6.594, 2.947, -14.212], [-18.673, 4.361, -14.078], [-13.049, 0.971, -13.947], [-8.985, 1.763, -13.87], [-3.961, 3.165, -13.62], [-1.446, 2.996, -13.767], [-8.717, 4.516, -13.724], [-18.66, 1.61, -13.624], [-14.727, 3.326, -13.562], [-15.891, 0.629, -13.485], [-10.85, 0.309, -13.257], [-5.727, 0.347, -13.245], [-0.698, 5.354, -12.499], [-2.512, 1.217, -12.276], [-13.153, 2.402, -11.932], [-9.545, 2.763, -11.732], [-3.392, 4.43, -11.694], [-5.559, 3.098, -11.618], [-11.501, 4.092, -11.633], [-7.66, 4.226, -11.576], [-17.961, 5.14, -11.484], [-15.821, 3.734, -11.56], [-18.02, 2.596, -11.367], [-1.114, 3.462, -11.109], [-5.729, 1.505, -9.823], [-13.571, 1.31, -9.827], [-9.691, 1.412, -9.736], [-1.778, 1.579, -9.678], [-3.739, 5.686, -9.69], [-15.48, 5.3, -9.746], [-11.607, 5.444, -9.697], [-7.726, 5.619, -9.684], [-17.465, 1.165, -9.532], [-0.186, 5.32, -9.479], [-13.541, 2.662, -7.829], [-5.77, 2.827, -7.8], [-9.662, 2.767, -7.784], [-17.43, 2.683, -7.678], [-1.96, 2.772, -7.662], [-3.843, 4.21, -7.794], [-7.718, 4.168, -7.79], [-11.624, 4.083, -7.759], [-15.478, 4.025, -7.76], [-0.002, 4.04, -7.56], [-11.603, -0.01, -5.819], [-13.536, 1.356, -5.837], [-7.731, 0.021, -5.81], [-9.668, 1.384, -5.837], [-3.894, 0.017, -5.794], [-5.803, 1.418, -5.86], [0.001, 0.032, -5.737], [-1.959, 1.359, -5.778], [-15.45, -0.042, -5.823], [-17.382, 1.331, -5.766], [-9.673, 2.736, -3.869], [-11.608, 4.104, -3.869], [-5.804, 2.736, -3.869], [-7.738, 4.104, -3.869], [-1.935, 2.736, -3.869], [-3.869, 4.104, -3.869], [-17.412, 2.736, -3.869], [0.0, 4.104, -3.869], [-13.542, 2.736, -3.869], [-15.477, 4.104, -3.869], [-7.738, 0.0, -1.935], [-9.673, 1.368, -1.935], [-3.869, 0.0, -1.935], [-5.804, 1.368, -1.935], [0.0, 0.0, -1.935], [-1.935, 1.368, -1.935], [-15.477, 0.0, -1.935], [-17.412, 1.368, -1.935], [-11.608, 0.0, -1.935], [-13.542, 1.368, -1.935], [-5.804, 2.736, 0.0], [-7.738, 4.104, 0.0], [-1.935, 2.736, 0.0], [-3.869, 4.104, 0.0], [-17.412, 2.736, 0.0], [0.0, 4.104, 0.0], [-13.542, 2.736, 0.0], [-15.477, 4.104, 0.0], [-9.673, 2.736, 0.0], [-11.608, 4.104, 0.0], [-3.869, 0.0, 1.935], [-5.804, 1.368, 1.935], [0.0, 0.0, 1.935], [-1.935, 1.368, 1.935], [-15.477, 0.0, 1.935], [-17.412, 1.368, 1.935], [-11.608, 0.0, 1.935], [-13.542, 1.368, 1.935], [-7.738, 0.0, 1.935], [-9.673, 1.368, 1.935], [-1.935, 2.736, 3.869], [-3.869, 4.104, 3.869], [-17.412, 2.736, 3.869], [0.0, 4.104, 3.869], [-13.542, 2.736, 3.869], [-15.477, 4.104, 3.869], [-9.673, 2.736, 3.869], [-11.608, 4.104, 3.869], [-5.804, 2.736, 3.869], [-7.738, 4.104, 3.869], [0.002, -0.016, 5.834], [-1.908, 1.382, 5.812], [-15.49, -0.025, 5.832], [-17.412, 1.367, 5.854], [-11.637, -0.018, 5.79], [-13.559, 1.357, 5.821], [-7.731, 0.017, 5.772], [-9.694, 1.325, 5.765], [-3.853, 0.025, 5.78], [-5.805, 1.377, 5.785], [-3.869, 4.099, 7.676], [-11.608, 4.042, 7.71], [-7.793, 4.119, 7.685], [-15.476, 4.064, 7.802], [-9.66, 2.714, 7.636], [-5.841, 2.806, 7.669], [-19.336, 4.146, 7.845], [-1.936, 2.756, 7.756], [-17.43, 2.737, 7.802], [-13.546, 2.677, 7.785], [-3.881, 5.548, 9.525], [-11.385, 5.467, 9.543], [-5.86, 1.325, 9.468], [-0.046, 0.212, 9.697], [-15.555, 5.424, 9.727], [-7.686, 5.297, 9.724], [-13.488, 1.185, 9.686], [-2.014, 1.509, 9.721], [-9.601, 1.601, 9.706], [-17.362, 1.568, 9.92], [-9.68, 5.32, 11.319], [-13.488, 2.727, 11.441], [-17.354, 5.12, 11.558], [-6.595, 4.005, 11.546], [-4.424, 4.412, 11.559], [-10.245, 2.906, 11.602], [-5.968, 1.664, 11.769], [-15.161, 4.35, 11.964], [-0.5, 5.078, 12.023], [-17.048, 2.369, 12.342], [-2.451, 2.44, 12.617], [-12.476, 5.475, 12.869], [-7.353, 5.529, 13.072], [-12.008, 2.72, 13.431], [-4.647, 0.331, 13.415], [-14.81, 2.578, 13.514], [-18.796, 3.735, 13.504], [-18.898, 1.095, 13.592], [-9.564, 4.117, 13.69], [-9.548, 1.483, 13.696], [-2.039, 5.249, 13.811], [-16.26, 5.361, 14.739], [-6.705, 2.832, 14.788], [-1.243, 2.729, 15.302], [-11.007, 5.479, 15.464], [-13.34, 1.28, 15.549], [-3.583, 4.069, 15.622], [-8.391, 5.517, 15.697], [-13.232, 3.991, 15.641], [-18.03, 2.514, 15.744], [-3.498, 1.338, 15.643], [-15.466, 2.689, 16.158], [-5.784, 5.525, 15.974], [-0.652, 5.421, 16.728], [-10.418, 2.723, 16.732], [-14.797, 5.384, 17.435], [-5.103, 2.729, 17.406], [-16.988, 1.326, 17.897], [-7.34, 4.108, 17.763], [-2.495, 2.699, 17.744], [-12.22, 5.442, 17.793], [-17.06, 4.062, 17.816], [-7.348, 1.365, 17.791], [-19.261, 2.659, 18.16], [-9.588, 5.44, 18.203], [-4.409, 5.479, 18.737], [-14.08, 2.685, 18.9], [-18.598, 5.477, 19.564], [-8.949, 2.714, 19.461], [-1.467, 1.356, 19.935], [-11.173, 4.046, 19.923], [-6.362, 2.743, 19.912], [-15.998, 5.381, 19.926], [-1.445, 4.075, 19.851], [-11.192, 1.337, 19.882], [-3.738, 2.772, 20.144], [-13.435, 5.437, 20.204], [-8.134, 5.421, 20.928], [-17.852, 2.777, 20.908], [-3.058, 5.403, 21.516], [-12.624, 2.736, 21.878]]}, "structure_relaxed_in_r2scan": {"lattice_angstrom": [[0.0, 5.472, 0.0], [-19.346, 0.0, 0.0], [9.595, -0.282, 37.967]], "species": ["Pt", "Pt", "Pt", "Pt", "Pt", "Pt", "Pt", "Pt", "La", "La", "Pt", "Pt", "Pt", "Pt", "Pt", "Al", "Pt", "Pt", "Pt", "La", "Al", "La", "P", "Pt", "Al", "Al", "P", "Al", "P", "P", "Pt", "P", "Al", "Pt", "P", "P", "P", "P", "Al", "Al", "Al", "Al", "P", "Al", "Al", "Al", "Al", "Al", "Al", "P", "P", "P", "P", "P", "Al", "P", "Al", "P", "Al", "P", "Al", "P", "Al", "P", "Al", "P", "Al", "P", "Al", "P", "Al", "P", "Al", "P", "Al", "P", "Al", "P", "Al", "P", "Al", "P", "Al", "P", "Al", "P", "Al", "P", "Al", "P", "Al", "P", "Al", "P", "Al", "P", "Al", "P", "Al", "P", "Al", "P", "Al", "P", "Al", "P", "Al", "P", "Al", "P", "Al", "P", "Al", "P", "Al", "P", "Al", "P", "Al", "P", "Al", "P", "Al", "P", "P", "P", "P", "P", "Al", "Al", "P", "Al", "Al", "Al", "Al", "Al", "P", "Al", "Al", "Al", "P", "P", "P", "P", "Pt", "Al", "Pt", "P", "P", "Al", "Al", "P", "P", "Al", "La", "La", "Pt", "Pt", "Pt", "Pt", "Pt", "Pt", "Pt", "Pt", "Pt", "La", "La", "Pt", "Pt", "Pt", "Pt", "Pt", "Pt", "Pt", "Pt", "Pt", "Pt", "La", "La", "Pt", "Pt", "Pt", "Pt", "Pt", "Pt", "Pt", "Pt", "Pt", "Pt", "La", "La", "Pt", "Pt", "Pt", "Pt", "Pt", "Pt", "Pt", "Pt", "Pt", "Pt", "La", "La", "Pt", "Pt"], "cartesian_positions_angstrom": [[-14.741, 1.661, -16.084], [-5.061, 4.385, -15.948], [-0.139, 2.851, -16.064], [-5.044, 1.67, -15.959], [-14.771, 4.454, -16.044], [-9.97, 5.586, -15.937], [-7.38, 0.354, -15.686], [-16.937, 3.036, -15.409], [-2.056, 0.252, -15.344], [-11.613, 3.076, -15.207], [-6.672, 2.929, -14.19], [-18.788, 4.323, -14.014], [-13.056, 0.974, -13.891], [-9.035, 1.717, -13.872], [-4.023, 3.1, -13.673], [-1.505, 2.943, -13.772], [-8.786, 4.478, -13.746], [-18.702, 1.607, -13.638], [-14.805, 3.283, -13.564], [-15.96, 0.565, -13.632], [-10.877, 0.275, -13.187], [-5.723, 0.312, -13.27], [-0.673, 5.33, -12.395], [-2.531, 1.135, -12.421], [-13.2, 2.417, -11.905], [-9.552, 2.777, -11.75], [-3.438, 4.349, -11.721], [-5.588, 3.084, -11.59], [-11.522, 4.071, -11.572], [-7.66, 4.217, -11.59], [-17.886, 5.199, -11.497], [-15.823, 3.7, -11.519], [-18.061, 2.614, -11.391], [-1.216, 3.43, -11.087], [-5.732, 1.472, -9.824], [-13.58, 1.308, -9.802], [-9.697, 1.411, -9.751], [-1.797, 1.528, -9.653], [-3.74, 5.637, -9.708], [-15.501, 5.327, -9.754], [-11.614, 5.454, -9.672], [-7.735, 5.61, -9.704], [-17.495, 1.193, -9.535], [-0.197, 5.271, -9.521], [-13.557, 2.675, -7.822], [-5.775, 2.814, -7.81], [-9.664, 2.766, -7.798], [-17.432, 2.683, -7.676], [-1.954, 2.75, -7.665], [-3.846, 4.19, -7.79], [-7.722, 4.163, -7.798], [-11.63, 4.084, -7.748], [-15.49, 4.04, -7.76], [-0.001, 4.033, -7.568], [-11.606, -0.004, -5.819], [-13.541, 1.362, -5.832], [-7.732, 0.015, -5.82], [-9.67, 1.387, -5.84], [-3.896, 0.009, -5.803], [-5.807, 1.415, -5.858], [0.0, 0.028, -5.754], [-1.962, 1.353, -5.768], [-15.457, -0.037, -5.826], [-17.385, 1.334, -5.76], [-9.673, 2.736, -3.869], [-11.608, 4.104, -3.869], [-5.804, 2.736, -3.869], [-7.738, 4.104, -3.869], [-1.935, 2.736, -3.869], [-3.869, 4.104, -3.869], [-17.412, 2.736, -3.869], [0.0, 4.104, -3.869], [-13.542, 2.736, -3.869], [-15.477, 4.104, -3.869], [-7.738, 0.0, -1.935], [-9.673, 1.368, -1.935], [-3.869, 0.0, -1.935], [-5.804, 1.368, -1.935], [0.0, 0.0, -1.935], [-1.935, 1.368, -1.935], [-15.477, 0.0, -1.935], [-17.412, 1.368, -1.935], [-11.608, 0.0, -1.935], [-13.542, 1.368, -1.935], [-5.804, 2.736, 0.0], [-7.738, 4.104, 0.0], [-1.935, 2.736, 0.0], [-3.869, 4.104, 0.0], [-17.412, 2.736, 0.0], [0.0, 4.104, 0.0], [-13.542, 2.736, 0.0], [-15.477, 4.104, 0.0], [-9.673, 2.736, 0.0], [-11.608, 4.104, 0.0], [-3.869, 0.0, 1.935], [-5.804, 1.368, 1.935], [0.0, 0.0, 1.935], [-1.935, 1.368, 1.935], [-15.477, 0.0, 1.935], [-17.412, 1.368, 1.935], [-11.608, 0.0, 1.935], [-13.542, 1.368, 1.935], [-7.738, 0.0, 1.935], [-9.673, 1.368, 1.935], [-1.935, 2.736, 3.869], [-3.869, 4.104, 3.869], [-17.412, 2.736, 3.869], [0.0, 4.104, 3.869], [-13.542, 2.736, 3.869], [-15.477, 4.104, 3.869], [-9.673, 2.736, 3.869], [-11.608, 4.104, 3.869], [-5.804, 2.736, 3.869], [-7.738, 4.104, 3.869], [0.008, -0.006, 5.837], [-1.91, 1.39, 5.81], [-15.492, -0.019, 5.838], [-17.413, 1.386, 5.862], [-11.633, -0.018, 5.803], [-13.56, 1.358, 5.816], [-7.734, 0.016, 5.78], [-9.691, 1.332, 5.77], [-3.856, 0.034, 5.775], [-5.806, 1.381, 5.782], [-3.874, 4.11, 7.662], [-11.607, 4.034, 7.704], [-7.794, 4.112, 7.688], [-15.466, 4.071, 7.797], [-9.665, 2.698, 7.665], [-5.84, 2.806, 7.671], [-19.339, 4.162, 7.842], [-1.939, 2.774, 7.75], [-17.424, 2.747, 7.831], [-13.535, 2.663, 7.795], [-3.873, 5.567, 9.5], [-11.484, 5.306, 9.664], [-5.873, 1.314, 9.458], [-0.076, 0.225, 9.7], [-15.547, 5.441, 9.727], [-7.694, 5.306, 9.716], [-13.5, 1.196, 9.712], [-2.024, 1.534, 9.713], [-9.742, 1.539, 9.716], [-17.377, 1.548, 9.934], [-9.602, 5.282, 11.323], [-13.338, 2.853, 11.362], [-17.33, 5.057, 11.531], [-6.535, 4.016, 11.509], [-4.384, 4.422, 11.527], [-10.277, 2.898, 11.615], [-5.933, 1.69, 11.765], [-15.145, 4.356, 11.969], [-0.463, 5.218, 12.05], [-17.076, 2.463, 12.34], [-2.436, 2.49, 12.615], [-12.515, 5.494, 12.895], [-7.357, 5.559, 13.006], [-11.989, 2.725, 13.458], [-4.659, 0.297, 13.413], [-14.768, 2.609, 13.466], [-18.84, 3.818, 13.511], [-18.89, 1.196, 13.612], [-9.539, 4.117, 13.699], [-9.539, 1.488, 13.674], [-2.029, 5.312, 13.82], [-16.274, 5.37, 14.794], [-6.706, 2.855, 14.817], [-1.231, 2.751, 15.308], [-10.995, 5.471, 15.415], [-13.306, 1.291, 15.529], [-3.579, 4.067, 15.567], [-8.364, 5.548, 15.669], [-13.194, 3.976, 15.679], [-18.029, 2.612, 15.759], [-3.456, 1.347, 15.631], [-15.464, 2.668, 16.075], [-5.751, 5.55, 15.923], [-0.621, 5.471, 16.758], [-10.374, 2.719, 16.76], [-14.732, 5.444, 17.426], [-5.031, 2.733, 17.38], [-16.956, 1.354, 17.867], [-7.258, 4.137, 17.725], [-2.43, 2.726, 17.724], [-12.167, 5.499, 17.759], [-16.958, 4.073, 17.812], [-7.276, 1.391, 17.749], [-19.199, 2.733, 18.16], [-9.538, 5.455, 18.124], [-4.346, 5.481, 18.701], [-14.0, 2.723, 18.841], [-18.51, 5.478, 19.549], [-8.842, 2.742, 19.439], [-1.358, 1.406, 19.931], [-11.101, 4.062, 19.861], [-6.259, 2.77, 19.873], [-15.915, 5.446, 19.9], [-1.407, 4.142, 19.792], [-11.092, 1.336, 19.862], [-3.64, 2.766, 20.122], [-13.356, 5.465, 20.169], [-8.047, 5.477, 20.789], [-17.708, 2.775, 20.856], [-2.954, 5.459, 21.518], [-12.505, 2.727, 21.818]]}}], "notes_on_the_results": {"notes": ["in all of its cells the two crystals have mixed, so the interface isn't abrupt: the barrier there is that of the mixed layer found, and not of the contact's own crystal and face, and the interface energy includes the heat of that reaction, as far as this thin cell and short search let it go", "the search could add or remove atoms at the chemical potentials given, as if from a reservoir, and the interface energy includes what that gained; had the two crystals been their only source, with pure elements left over, the same cells would give 0.71 J/m², or less if those elements reacted in turn"]}, "run_times": ["structure search with the learned potential PET-MAD, 2 runs (205 to 228 atoms): 704 to 831 s each on 16 vCPUs (AMD EPYC).", "r²SCAN relaxation in our DFT code, 2 runs (205 to 228 atoms): 535 to 539 s each on 16 vCPUs (AMD EPYC, Intel Xeon).", "r²SCAN single point in our DFT code (228 atoms): 927 s on 60 vCPUs (AMD EPYC).", "r²SCAN single point in our DFT code (205 atoms): 152 s on 60 vCPUs (Intel Xeon)."]}